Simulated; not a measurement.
{"formula": "Ta3Cr8Al", "space_group": "P3m1", "property": "plasma frequency and Fermi velocity", "method": {"name": "r²SCAN", "program": "The DFT code and BoltzTraP2 26.3.1", "known_error": "In our tests on 28 metals, its plasma frequencies missed the measured ones by 13% in the median and were mostly too high, most of all in the magnets Fe and FeSn, at 1.7 and 2.6 times the measured."}, "notes": ["BoltzTraP2 interpolated the bands from 173 irreducible k-points. The sums over the Fermi surface are at 300 K, without spin–orbit coupling. The plasma frequency is Drude's, unscreened. All electrons are taken to have one mean free path λ, which isn't calculated. Correlations that make electrons heavier are left out.", "The remaining notes are on the crystal's structure and ground state.", "r²SCAN puts the magnetic metals Cr, Fe and Co too low in energy beside many of their compounds, so one that has been made can seem unstable, most of all where that element is among its competing phases."], "structure": {"cell": {"a": 4.833, "c": 7.946}, "sites": [["Ta", "1a", 0, 0, 0], ["Ta", "1a", 0, 0, 0.3808], ["Ta", "1b", "1/3", "2/3", 0.5053], ["Cr", "1c", "2/3", "1/3", 0.4423], ["Cr", "1c", "2/3", "1/3", 0.9424], ["Cr", "3d", 0.496, 0.504, 0.1901], ["Cr", "3d", 0.8357, 0.1643, 0.6933], ["Al", "1b", "1/3", "2/3", 0.8779]], "relaxed_in": "r²SCAN", "starting_structure": "a calculated one from the Materials Project"}, "values": {"plasma_frequency_eV": 2.85, "rms_fermi_velocity_1e5_m_per_s": 2.89, "resistivity_times_mean_free_path_1e-16_ohm_m2": 19.1, "lowest_plasma_frequency_eV": 2.33, "highest_plasma_frequency_eV": 3.08, "resistivity_times_mean_free_path_along_best_axis_1e-16_ohm_m2": 17.6, "resistivity_times_mean_free_path_along_worst_axis_1e-16_ohm_m2": 22.9}, "ground_state": {"method": "r²SCAN", "program": "dft", "energy_above_hull_meV_per_atom": 148, "magnetic_order": "none"}, "notes_on_the_results": {"notes": ["The plasma frequency is 3.08 eV in the ab plane and 2.33 along c, with a root mean square of 2.85. On their own k-mesh, these sums have 0.50 states per eV and atom at the Fermi level.", "The resistivity times λ is 17.6 × 10⁻¹⁶ Ω m² in the ab plane and 22.9 along c, with a harmonic mean of 19.1."]}, "run_times": {"this_property": ["r²SCAN single point with band energies (12 atoms, 320 k-points, bands at 69 k-points): 34 s on 4 vCPUs (AMD EPYC).", "r²SCAN single point with band energies, 2 runs (12 atoms, 320 k-points): 21 s (bands at 173 k-points) and 28 s (bands at 320 k-points) on 16 vCPUs (AMD EPYC).", "BoltzTraP2, band interpolation and Boltzmann transport, 2 runs (12 atoms): 4 s (11 bands, 69 irreducible k-points) and 4 s (10 bands, 173 irreducible k-points) on 4 vCPUs (Intel Xeon).", "Together these used 16 vCPU-minutes."]}}